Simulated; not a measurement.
{"formula": "Ca3RhAg", "space_group": "Fmmm", "property": "plasma frequency and Fermi velocity", "method": {"name": "r²SCAN", "program": "The DFT code and BoltzTraP2 26.3.1", "known_error": "In our tests on 28 metals, its plasma frequencies missed the measured ones by 13% in the median and were mostly too high, most of all in the magnets Fe and FeSn, at 1.7 and 2.6 times the measured."}, "notes": ["BoltzTraP2 interpolated the bands from 957 irreducible k-points. The sums over the Fermi surface are at 300 K, without spin–orbit coupling. The plasma frequency is Drude's, unscreened. All electrons are taken to have one mean free path λ, which isn't calculated. Correlations that make electrons heavier are left out."], "structure": {"cell": {"a": 6.478, "b": 9.93, "c": 16.067}, "sites": [["Ca", "8i", 0, 0, 0.1948], ["Ca", "16m", 0, 0.1846, 0.3911], ["Rh", "8f", 0.25, 0.25, 0.25], ["Ag", "8g", 0.2056, 0, 0]], "relaxed_in": "r²SCAN", "starting_structure": "a calculated one from the Alexandria database"}, "values": {"plasma_frequency_eV": 3.56, "rms_fermi_velocity_1e5_m_per_s": 5.15, "resistivity_times_mean_free_path_1e-16_ohm_m2": 21.3, "lowest_plasma_frequency_eV": 3.31, "highest_plasma_frequency_eV": 3.95, "resistivity_times_mean_free_path_along_best_axis_1e-16_ohm_m2": 17.6, "resistivity_times_mean_free_path_along_worst_axis_1e-16_ohm_m2": 25.4}, "ground_state": {"method": "r²SCAN", "program": "dft", "energy_above_hull_meV_per_atom": 26, "magnetic_order": "none"}, "notes_on_the_results": {"notes": ["The plasma frequency is 3.95 eV along a, 3.38 along c and 3.31 along b, with a root mean square of 3.56. On their own k-mesh, these sums have 0.47 states per eV and atom at the Fermi level.", "The resistivity times λ is 17.6 × 10⁻¹⁶ Ω m² along a, 22.2 along b and 25.4 along c, with a harmonic mean of 21.3."]}, "run_times": {"this_property": ["r²SCAN single point with band energies, 7 runs (10 atoms, 192 k-points): from 10 s (bands at 66 k-points) to 32 s (bands at 957 k-points) on 16 vCPUs (AMD EPYC), summing to 2.5 min.", "BoltzTraP2, band interpolation and Boltzmann transport, 4 runs (10 atoms, 6 bands): from 4 s (66 irreducible k-points) to 7 s (957 irreducible k-points) on 4 vCPUs (Intel Xeon), summing to 19 s.", "Together these used 41 vCPU-minutes."]}}